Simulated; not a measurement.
{"formula": "La3(TeO6)(BO3)", "space_group": "P6_3", "property": "second-order optical susceptibility", "method": {"name": "r²SCAN perturbation theory to third order, for the electrons at low frequency with the ions held", "program": "The DFT code, with our own scripts for the figures over directions", "known_error": "In our tests on 17 crystals with gaps over 1.5 eV in r²SCAN, a main entry was typically 15% from the one measured with infrared light and at worst 3 times it, in NaNO₂, and small entries were far rougher."}, "notes": ["The response has local fields but no excitons, and keeps r²SCAN's own gap, which is about 4.3 eV on its k-mesh, though a mesh can miss the band edges.", "d is half of χ⁽²⁾, in Voigt's notation with x along a and z along c. Symmetry, and Kleinman's at low frequency, gives the entries that aren't listed, and all change sign in the inverted crystal.", "A powder's d is Kurtz and Perry's root mean square over orientations, which ignores phase matching. The largest d is a size, without its sign.", "Miller's ratio is the powder's d over the cube of the mean linear susceptibility.", "The values leave out spin–orbit coupling.", "The remaining notes are on the crystal's structure and ground state.", "The gap in r²SCAN is typically 20 to 30% too narrow, by our tests."], "structure": {"cell": {"a": 8.929, "c": 5.685}, "sites": [["La", "6c", 0.0729, 0.3523, 0], ["B", "2a", 0, 0, 0.334], ["Te", "2b", "1/3", "2/3", 0.4588], ["O", "6c", 0.0393, 0.1697, 0.3414], ["O", "6c", 0.1365, 0.605, 0.25], ["O", "6c", 0.2236, 0.7579, 0.6541]], "relaxed_in": "r²SCAN", "starting_structure": "a guess, made by putting other elements into another crystal's structure, and relaxing or resizing it with learned potentials"}, "values": {"powder_d_pm_per_V": 0.32, "largest_d_with_pump_and_harmonic_polarised_alike_pm_per_V": 0.37, "light_polarised_for_that_d": "at θ = 58° from z, at any φ", "d_pm_per_V": {"d31": 0.34, "d33": -0.12}, "refractive_indices_for_light_polarised": {"across c": 1.952, "along c": 1.941}, "miller_ratio_pm_per_V": 0.015}, "ground_state": {"method": "r²SCAN", "program": "dft", "energy_above_hull_meV_per_atom": 0, "magnetic_order": "none"}, "run_times": {"this_property": ["r²SCAN DFPT Raman tensors and χ⁽²⁾ with their ground state (28 atoms, 12 k-points, further k-points of its own for the field's response): 97 s on 16 vCPUs (AMD EPYC)."]}}